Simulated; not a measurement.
{"material": "amorphous SiO₂/largely crystalline HfO₂ with an oxide layer of 75% Ca and 25% Sc", "family": "dipole layers between amorphous silica and largely crystalline hafnia", "design": {"dopant": "Ca", "codopant": "Sc", "share": 25}, "added_cations_1e14_per_cm2": {"Ca": 5.44, "Sc": 1.81}, "method": "Learned potentials made this structure. NEP89 quenched the two films, and PET-MAD relaxed them, and then, with every mass set to 25 u, melted the middle of the stack at 5000 K, held it at 3200 K for 4.5 ps, cooled it to 1400 K in 9 ps and then to 100 K, and relaxed it. r²SCAN at 500 eV (PAW, Γ point, dipole correction) then relaxed it for up to 12 steps, towards 0.12 eV/Å. Atoms tagged 0 stayed where the potentials put them, and those tagged 2 moved as one body. The undoped stacks' and crystalline oxides' values were calculated beforehand in the DFT code, with the same PAW files. A threshold shift is the vacuum step of a blank, which is the same stack with a layer of HfO₂, less this stack's.", "check_against_measurements": "This method missed its check: for six elements, differences between mean shifts were 0.32 V off, where 0.25 was allowed and predicting no change gives 0.44. That supports a large change's direction, and not its size. The other quantities are unchecked. No measured shift was compared for Ca. Measured with Sc alone, in other stacks: −0.05 V for a whole film of its oxide, with fixed charge taken out (Adachi et al., ECS Transactions 11(4), 157, 2007).", "limits": "There is no silicon channel, gate metal or fixed charge, and the layer was put at the interface by hand. The potentials have no explicit long-range electrostatics. PET-MAD's energies favour large dipoles more than r²SCAN's do, so it probably exaggerates differences between layers. The slab's free faces can set its gap. The melt's height is fixed by an assumed volume for each oxide, which the added thickness mostly repeats.", "note": "This is one small glass. Its step scatters from glass to glass by 0.6 to 1.2 V, depending on the layer, so only the mean of many is a prediction. A state's shares are as the DFT code divides it among the atoms, and another division would give other shares.", "zero_of_the_shifts": "The blank only adds HfO₂ to HfO₂, which should shift nothing, yet its vacuum step lies 0.26 ± 0.05 V from that of the stack with no layer, for an unknown cause. So the zero of these shifts is unsure by about that much, and those from the blank were mostly more negative than the measured ones.", "threshold_shift_of_all_cells_V": {"mean": -0.64, "standard_error": 0.078, "cells": 128, "mean_from_the_stack_with_no_layer": -0.376}, "r2SCAN": {"vacuum_step_hafnia_less_silica_eV": -1.475, "slab_gap_eV": 4.009, "highest_filled_state_shares": {"Si": 0.04, "O": 0.95, "Hf": 0.0, "Ca": 0.01, "Sc": 0.0}, "lowest_empty_state_shares": {"Si": 0.0, "O": 0.39, "Hf": 0.61, "Ca": 0.0, "Sc": 0.0}, "threshold_shift_V": 0.234, "largest_force_left_eV_per_angstrom": 0.084, "dopants": {"Ca": {"effective_coordination_number": 4.64, "oxygen_bond_angstrom": 2.349, "share_of_its_oxygens_on_Si": 0.78, "share_of_its_oxygens_on_Hf": 0.3}, "Sc": {"effective_coordination_number": 4.38, "oxygen_bond_angstrom": 2.054, "share_of_its_oxygens_on_Si": 0.7, "share_of_its_oxygens_on_Hf": 0.3}}, "Si_O_Si_bridges": 40, "oxygens_on_one_Si": 16, "O_O_bonds": 0}, "structure_from_the_learned_potentials": {"cell_angstrom": [10.5, 10.5, 29.0], "elements": "Si Si O O O O Si Si O Si Si Si O O Si O O O O O Si Si Si O Si Si O O Si Si O Si O O O O O Si Si O O O O O O O O O O O Si O Si O O O Si O O O Si O O O O O O O O Si Si O O O O O Hf Hf Hf O O O Hf O O O O O Hf O Hf O Hf O O O O Hf O O Hf O Hf Hf Hf O O Hf Hf O Hf O O O O O Hf O O O O O Hf Hf Hf O Hf O Hf O O O O O O Hf O O O O O Hf O Hf Ca O O Sc Ca Ca O O Ca Sc Ca Ca O O O O O", "tags": "11101110100010000010101010011111000100001110011001001010010111100110010111211111121212222121212112221222111211222212111221212112221111222222112111111111111111111", "positions_angstrom": [[5.191, 9.9, 15.742], [8.181, 1.044, 9.415], [1.726, 5.538, 9.462], [2.651, 1.291, 7.389], [4.959, 8.644, 14.771], [7.855, 9.529, 12.4], [3.085, 6.609, 11.78], [8.625, 1.405, 6.28], [1.495, 6.682, 11.559], [2.862, 2.906, 7.32], [1.826, 6.92, 8.673], [10.411, 3.842, 6.23], [6.916, 2.231, 13.268], [6.499, 3.457, 7.553], [7.624, 4.631, 7.597], [4.256, 3.054, 6.398], [7.015, 5.874, 6.773], [8.949, 10.359, 5.857], [6.938, 7.05, 12.619], [7.37, 8.236, 5.732], [0.098, 9.125, 14.371], [3.783, 0.12, 7.427], [2.572, 4.328, 10.111], [3.461, 9.398, 6.396], [7.96, 8.031, 11.891], [7.291, 8.768, 8.938], [8.755, 1.414, 7.923], [10.482, 5.339, 13.211], [9.502, 4.073, 12.857], [7.796, 3.868, 10.425], [8.918, 9.618, 19.857], [6.622, 3.889, 13.161], [2.096, 7.242, 5.526], [6.136, 8.044, 8.048], [7.091, 1.838, 5.794], [8.097, 4.467, 13.596], [9.135, 4.276, 7.143], [0.604, 6.722, 6.014], [6.324, 7.329, 6.584], [3.176, 3.6, 8.778], [7.141, 2.647, 16.016], [1.032, 9.434, 15.678], [7.402, 2.394, 9.922], [7.843, 4.937, 9.161], [9.776, 2.42, 5.648], [7.438, 7.919, 10.292], [1.675, 8.348, 9.407], [1.421, 3.504, 6.813], [3.222, 7.095, 7.849], [9.184, 4.005, 11.232], [3.409, 7.758, 6.371], [8.639, 8.682, 7.979], [0.273, 6.806, 12.564], [4.869, 7.239, 5.862], [3.763, 7.886, 10.895], [10.0, 7.893, 5.749], [8.78, 8.806, 6.33], [2.403, 10.24, 11.158], [7.026, 10.352, 9.186], [6.592, 4.264, 11.488], [6.946, 1.574, 14.834], [9.483, 7.446, 11.859], [1.856, 3.326, 11.075], [5.224, 0.85, 7.202], [3.758, 9.966, 8.888], [8.329, 0.748, 14.728], [3.71, 5.286, 10.94], [0.204, 5.249, 5.393], [0.657, 6.54, 7.631], [2.914, 9.197, 10.114], [5.748, 2.313, 6.681], [9.261, 0.792, 10.596], [3.622, 9.668, 19.361], [6.131, 2.588, 19.927], [7.865, 2.549, 23.601], [8.529, 3.904, 18.59], [7.427, 5.862, 18.203], [4.732, 4.297, 19.4], [4.812, 7.742, 19.408], [0.962, 6.108, 19.915], [1.202, 0.812, 17.908], [2.615, 6.053, 23.595], [10.076, 7.968, 19.482], [10.307, 2.551, 23.544], [6.644, 9.498, 16.406], [7.867, 6.047, 23.596], [2.609, 9.552, 23.599], [10.261, 7.804, 21.588], [9.012, 7.8, 23.174], [0.927, 7.803, 17.922], [6.425, 9.548, 22.074], [8.329, 6.154, 16.447], [9.013, 0.798, 23.176], [0.809, 4.411, 17.918], [7.538, 4.295, 21.785], [9.007, 8.383, 17.723], [9.254, 8.342, 14.851], [3.759, 0.8, 23.174], [5.011, 0.798, 21.59], [7.54, 0.796, 21.788], [2.046, 2.81, 17.786], [5.012, 7.798, 21.587], [3.759, 7.801, 23.171], [3.761, 4.3, 23.176], [10.257, 0.689, 19.44], [3.663, 6.031, 19.62], [3.78, 10.126, 16.596], [1.176, 6.053, 22.068], [7.438, 9.608, 18.268], [8.957, 6.237, 19.473], [6.425, 6.047, 22.073], [7.539, 7.8, 21.786], [5.011, 4.299, 21.591], [10.262, 0.8, 21.588], [0.992, 9.556, 19.852], [10.308, 6.052, 23.541], [2.236, 6.088, 18.005], [3.577, 2.37, 19.202], [8.687, 1.052, 18.188], [2.289, 7.804, 21.78], [2.29, 0.803, 21.783], [6.141, 9.533, 19.938], [6.424, 2.546, 22.074], [7.196, 2.527, 17.977], [1.173, 9.553, 22.069], [3.408, 4.383, 17.684], [4.8, 0.802, 19.549], [10.303, 9.553, 23.544], [1.176, 2.552, 22.071], [2.614, 2.552, 23.6], [6.071, 4.344, 17.897], [10.495, 10.436, 13.43], [6.063, 0.813, 18.046], [5.351, 4.325, 13.954], [5.05, 9.548, 23.542], [9.012, 4.297, 23.172], [5.056, 2.548, 23.548], [5.058, 6.052, 23.547], [7.86, 9.549, 23.607], [2.29, 4.302, 21.785], [6.14, 5.93, 19.973], [10.161, 4.497, 19.535], [10.262, 4.298, 21.586], [2.29, 9.476, 17.816], [0.13, 1.47, 15.257], [3.453, 6.441, 13.305], [10.046, 2.6, 13.24], [8.691, 0.739, 12.724], [7.002, 7.623, 14.877], [0.994, 1.355, 11.392], [1.966, 2.693, 15.863], [1.876, 6.184, 16.026], [5.776, 6.346, 10.823], [9.982, 7.243, 16.365], [2.898, 7.905, 14.904], [3.26, 4.513, 14.882], [0.891, 7.874, 13.642], [6.4, 7.655, 18.173], [3.501, 7.72, 17.752], [0.595, 2.579, 19.848], [5.527, 0.808, 14.966]]}, "structure_after_r2SCAN": {"cell_angstrom": [10.5, 10.5, 29.0], "elements": "Si Si O O O O Si Si O Si Si Si O O Si O O O O O Si Si Si O Si Si O O Si Si O Si O O O O O Si Si O O O O O O O O O O O Si O Si O O O Si O O O Si O O O O O O O O Si Si O O O O O Hf Hf Hf O O O Hf O O O O O Hf O Hf O Hf O O O O Hf O O Hf O Hf Hf Hf O O Hf Hf O Hf O O O O O Hf O O O O O Hf Hf Hf O Hf O Hf O O O O O O Hf O O O O O Hf O Hf Ca O O Sc Ca Ca O O Ca Sc Ca Ca O O O O O", "tags": "11101110100010000010101010011111000100001110011001001010010111100110010111211111121212222121212112221222111211222212111221212112221111222222112111111111111111111", "positions_angstrom": [[5.042, 10.185, 15.626], [8.163, 1.063, 9.411], [1.73, 5.545, 9.47], [2.651, 1.291, 7.389], [4.838, 8.939, 14.633], [7.811, 9.63, 12.365], [3.04, 6.662, 11.757], [8.625, 1.405, 6.28], [1.453, 6.757, 11.539], [2.862, 2.906, 7.32], [1.826, 6.92, 8.673], [10.411, 3.842, 6.23], [6.887, 2.388, 13.204], [6.499, 3.457, 7.553], [7.624, 4.631, 7.597], [4.256, 3.054, 6.398], [7.015, 5.874, 6.773], [8.949, 10.359, 5.857], [6.893, 7.166, 12.633], [7.37, 8.236, 5.732], [0.034, 9.292, 14.266], [3.783, 0.12, 7.427], [2.578, 4.336, 10.115], [3.461, 9.398, 6.396], [7.925, 8.122, 11.884], [7.291, 8.768, 8.938], [8.755, 1.414, 7.923], [10.452, 5.442, 13.194], [9.461, 4.181, 12.854], [7.768, 3.9, 10.426], [8.732, 9.93, 19.782], [6.582, 4.04, 13.126], [2.096, 7.242, 5.526], [6.136, 8.044, 8.048], [7.091, 1.838, 5.794], [8.057, 4.611, 13.567], [9.135, 4.276, 7.143], [0.604, 6.722, 6.014], [6.324, 7.329, 6.584], [3.176, 3.6, 8.778], [7.073, 2.875, 15.922], [0.948, 9.65, 15.578], [7.386, 2.412, 9.942], [7.843, 4.937, 9.161], [9.776, 2.42, 5.648], [7.414, 7.94, 10.297], [1.658, 8.362, 9.374], [1.421, 3.504, 6.813], [3.222, 7.095, 7.849], [9.151, 4.064, 11.234], [3.409, 7.758, 6.371], [8.639, 8.682, 7.979], [0.232, 6.905, 12.54], [4.869, 7.239, 5.862], [3.736, 7.912, 10.864], [10.0, 7.893, 5.749], [8.78, 8.806, 6.33], [2.355, 10.242, 11.14], [7.026, 10.352, 9.186], [6.562, 4.36, 11.452], [6.883, 1.764, 14.774], [9.439, 7.528, 11.834], [1.866, 3.342, 11.088], [5.224, 0.85, 7.202], [3.758, 9.966, 8.888], [8.242, 0.898, 14.69], [3.68, 5.323, 10.96], [0.204, 5.249, 5.393], [0.657, 6.54, 7.631], [2.888, 9.214, 10.092], [5.748, 2.313, 6.681], [9.257, 0.84, 10.58], [3.443, 9.993, 19.225], [5.942, 2.908, 19.833], [7.661, 2.879, 23.51], [8.327, 4.24, 18.523], [7.23, 6.157, 18.136], [4.55, 4.596, 19.311], [4.632, 8.07, 19.314], [0.774, 6.43, 19.836], [0.993, 1.092, 17.78], [2.411, 6.383, 23.504], [9.907, 8.295, 19.389], [10.103, 2.882, 23.453], [6.478, 9.78, 16.324], [7.663, 6.377, 23.505], [2.404, 9.882, 23.508], [10.057, 8.134, 21.496], [8.808, 8.131, 23.083], [0.763, 8.083, 17.82], [6.221, 9.878, 21.983], [8.114, 6.501, 16.386], [8.808, 1.128, 23.085], [0.613, 4.748, 17.82], [7.334, 4.625, 21.693], [8.866, 8.76, 17.62], [9.168, 8.558, 14.742], [3.555, 1.13, 23.083], [4.807, 1.129, 21.498], [7.336, 1.126, 21.697], [1.839, 3.117, 17.741], [4.808, 8.128, 21.496], [3.555, 8.132, 23.08], [3.557, 4.631, 23.085], [10.076, 0.997, 19.35], [3.493, 6.35, 19.527], [3.625, 10.404, 16.459], [0.971, 6.384, 21.977], [7.262, 9.94, 18.188], [8.784, 6.575, 19.357], [6.221, 6.378, 21.982], [7.335, 8.13, 21.695], [4.807, 4.629, 21.5], [10.058, 1.13, 21.497], [0.809, 9.87, 19.764], [10.104, 6.383, 23.45], [2.081, 6.383, 17.917], [3.381, 2.659, 19.129], [8.503, 1.385, 18.132], [2.085, 8.134, 21.689], [2.086, 1.133, 21.692], [5.954, 9.871, 19.854], [6.22, 2.876, 21.983], [7.021, 2.841, 17.882], [0.968, 9.883, 21.978], [3.227, 4.655, 17.64], [4.625, 1.114, 19.457], [10.099, 9.883, 23.452], [0.972, 2.882, 21.98], [2.41, 2.882, 23.509], [5.874, 4.644, 17.783], [10.436, 10.59, 13.323], [5.884, 1.133, 17.944], [5.306, 4.485, 13.903], [4.846, 9.878, 23.45], [8.808, 4.627, 23.08], [4.852, 2.878, 23.457], [4.854, 6.382, 23.456], [7.656, 9.879, 23.516], [2.086, 4.632, 21.693], [5.954, 6.233, 19.879], [9.974, 4.831, 19.441], [10.058, 4.628, 21.495], [2.123, 9.763, 17.666], [0.066, 1.608, 15.237], [3.407, 6.567, 13.288], [9.991, 2.716, 13.257], [8.617, 0.873, 12.67], [6.882, 7.939, 14.796], [0.981, 1.38, 11.411], [1.819, 2.962, 15.833], [1.836, 6.414, 15.944], [5.733, 6.428, 10.861], [9.792, 7.533, 16.321], [2.829, 8.108, 14.822], [3.191, 4.695, 14.845], [0.826, 8.019, 13.589], [6.24, 7.984, 18.121], [3.343, 8.025, 17.649], [0.416, 2.9, 19.735], [5.411, 1.091, 14.878]]}, "run_times": ["melt and quench of 2 cells with the learned potential PET-MAD, 64 runs (161 atoms): 2,062 to 7,058 s each on 4 vCPUs (AMD EPYC, Intel Xeon).", "r²SCAN relaxation, 128 runs (161 atoms): 92 to 856 s each on 16 vCPUs (AMD EPYC, Intel Xeon).", "HSE06 single point, 4 runs (161 atoms): 427 to 442 s each on 16 vCPUs (AMD EPYC)."]}